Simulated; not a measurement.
{"step": "Si2H6* + Br* → SiH3SiH2* + HBr*", "covered_by": "Br*, 10 in the cell, or 6.5 a nm²", "face": "NbSi₂(10-12)", "about": "Part of a network of reactions for the thermal atomic layer deposition of NbSi2 on itself. The slab was cut from the crystal at rev-vdW-DF2's lattice (a = 4.810, c = 6.607 Å), and is 7.6 Å thick, with its lowest 52% of atoms held and Si outermost. In rev-vdW-DF2 it had the lowest surface energy, by only 1 to 3%, of 24 endings of 6 low-index faces that aren't polar, each in its smallest cell, at chemical potentials midway between those of the film's equilibria with its two neighbouring solids. In rev-vdW-DF2's tests of this slab with Cl, CO and an adatom, a finer k-mesh than the energies' moved an energy of adsorption by up to 0.006 eV (0.5%), a wider cell (where the site was the same) by 0.01 eV (1.0%), and more held layers by 0.03 eV (2.5%), where the percentages are of those energies' mean size.", "method": "Plane-wave PAW DFT in our DFT code. rev-vdW-DF2 made the structures and vibrations, from starts that learned potentials proposed, and r²SCAN+rVV10, optB88-vdW and RPBE are single points on those structures. optB88-vdW is close kin to rev-vdW-DF2, so their agreement shows little. RPBE has no dispersion, so it binds large fragments too weakly, to the slab and to each other. A star marks what is adsorbed. Energies are electronic, with no zero-point energy unless they say so. PET-MAD ran with D3 dispersion. The slab is Nb27Si60, with its lowest 45 atoms held, in a cell of 1.53 nm² by 25 Å, with a dipole correction. Its k-mesh is 2×2 shifted for structures and 3×3 shifted for energies, which are extrapolated from a Gaussian smearing of 0.2 eV. Each energy had a search for lower electronic states. rev-vdW-DF2's also tested for a magnet, and the other methods have spin only where it found one. In a bond or a structure the slab's atoms are marked (s) and the layer's (l), and z is from the slab's highest atom under the layer alone. Atoms count as bonded within 1.22 times the sum of their covalent radii plus 0.1 Å, and hollows of different stacking aren't told apart. Wavenumbers are with the slab held still, so by the reduced mass the stretch of a bond to one of its atoms is too low, by up to about half where that atom is much the lighter. The layer is held still too, so the stretch of a heavy atom's bond to one of its light atoms can be several times too low. The layer's copies are spectators, and whatever the equation names is added to them. Every structure has that same count, which stay whole on the slab but are arranged anew, and its energy is taken against the layer alone, as its own search arranged it, which needn't be the lowest way. What is added can squeeze the spectators into the rest of a small cell, which can cost more than on a wide face at this coverage. Only a metal atom that is added, bare or in a complex, may bond to spectators, and not if one of its ligands is their like. Any other bond to one counts as another species, and so as another step. Whether such a layer would form, or last at a process's temperature, isn't tested here. Each reactant and product is at its lowest found, in a cell of its own with the whole layer. But Si2H6* was sought by landing the free molecule, so a lower form may lie behind a barrier. A path may pass through such a form, and the values still count from the given one.", "the_layer_alone_in_rev-vdW-DF2": {"copies_by_their_bonds": {"Br to 1 Nb and 1 Si": 6, "Br to 1 Si": 3, "Br to 1 Nb and 2 Si": 1}, "it_rebuilds_the_face": "It moves atoms of the slab by up to about 1.2 Å."}, "search": "The learned potential PET-MAD began 18 scans and 40 guesses with the bonds half made, tried tops in 80 further arrangements of the spectators, and refined the lowest. DFT tried 2 of its lowest paths, and a lower one may exist. Moves between sites, of the spectators too, are taken to be faster than the step.", "known_errors": ["Against 15 barriers of small molecules on Ru, Rh, Ir and NiAl, derived from measurements (three are those of functionals that match molecular beams, one of them RPBE), the mean absolute error was 0.41 eV (46% of the mean size) in rev-vdW-DF2, 0.50 (55%) in r²SCAN+rVV10, 0.35 (39%) in optB88-vdW and 0.16 (18%) in RPBE. On average rev-vdW-DF2 put the 7 from the gas 0.56 eV (77%) too low, the 5 splittings on the surface 0.29 eV (31%) too low and the 3 recombinations 0.28 eV (22%) too high. In rev-vdW-DF2, 29 differences between them of over 0.2 eV (0.87 on average) were 58% off, and 86% had the right sign. So rev-vdW-DF2 missed our pass mark (0.2 eV and 25%, with differences under 50% off and 85% right in sign). RPBE met it. Trends between faces are barely tested. No measured case had a halogen, a precursor or a large ligand, or was on Mo or a silicide.", "That check is of clean faces. Among spectators only two values were checked, water's binding among O on Ru and CO's barrier to burning among O on Rh (with 0.44 of a layer, against the measured 0.5), and the mean absolute error was 0.18 eV (20% of the mean size) in rev-vdW-DF2, 0.33 (37%) in r²SCAN+rVV10, 0.18 (21%) in optB88-vdW and 0.27 (30%) in RPBE. These are too few for a pass.", "A lower arrangement may exist. A fragment that is no step's reactant has seldom had such a start.", "Of 161 random states and tops on covered faces, a search twice as long from another seed found one lower by over 0.1 eV for 29 (18%), by 1.12 eV at most, and only a higher one for 25. It found one for 1 of the 2 that had none.", "In 14 random cases with no spin in the narrower cells, VASP's r²SCAN+rVV10 gave the saddles' heights over their two ends within 0.008 eV of this program's on average (1.0% of their mean size), and 0.04 eV at worst."], "outcome": "The top is a saddle that was converged on DFT's forces, with a negative curvature along its mode. DFT relaxations from its two sides gave the structures before and after it. Those could stop at 0.05 eV/Å, so either may be a shelf and no true minimum.", "top_above_the_reactants_eV": {"covered": {"rev-vdW-DF2": 2.08, "r²SCAN+rVV10": 2.29, "optB88-vdW": 2.28, "RPBE": 2.65, "range": "0.57 eV, 25% of their mean size (0.21 eV without RPBE)"}, "clean": {"r²SCAN+rVV10": 1.69, "optB88-vdW": 1.52, "RPBE": 1.45}}, "top_above_the_products_eV": {"covered": {"rev-vdW-DF2": 1.87, "r²SCAN+rVV10": 2.02, "optB88-vdW": 1.78, "RPBE": 2.25, "range": "0.47 eV, 24% of their mean size (0.24 eV without RPBE)"}, "clean": {"r²SCAN+rVV10": 0.95, "optB88-vdW": 0.57, "RPBE": 0.75}}, "reaction_energy_eV": {"covered": {"rev-vdW-DF2": 0.21, "r²SCAN+rVV10": 0.27, "optB88-vdW": 0.49, "RPBE": 0.4, "range": "0.28 eV, 82% of their mean size (0.28 eV without RPBE)", "signs": "agree"}, "clean": {"rev-vdW-DF2": 0.75, "r²SCAN+rVV10": 0.75, "optB88-vdW": 0.95, "RPBE": 0.71}}, "rise_of_the_top_from_the_clean_face_eV": {"r²SCAN+rVV10": 2.21, "optB88-vdW": 1.9, "RPBE": 2.63, "signs": "agree"}, "rates": {"about": "By transition-state theory, at kT/h over the highest in free energy of the top and the two sides, with no tunnelling, diffusion or count of equivalent paths. Where two fragments meet, a constant is per site, and is to be multiplied by both coverages. The adsorbate's atoms vibrate harmonically on a rigid slab, with imaginary modes and those under 50 cm⁻¹ raised to that, which understates the entropy of what is loosely bound. They leave out the layer's own vibrations and the entropy of its arrangements.", "°C": [200, 300, 400], "forward": {"rev-vdW-DF2_zero_point_change_to_the_top_eV": -0.14, "rev-vdW-DF2_prefactor_over_the_top_at_300_°C_per_s": "3.6e+11", "log10_rate_constant_per_s": {"rev-vdW-DF2": [-9.1, -5.5, -3.0], "r²SCAN+rVV10": [-11.4, -7.4, -4.5], "optB88-vdW": [-11.3, -7.3, -4.5], "RPBE": [-15.3, -10.6, -7.3], "range": [6.2, 5.1, 4.3], "range_without_RPBE": [2.3, 1.9, 1.5]}}, "backward": {"rev-vdW-DF2_zero_point_change_to_the_top_eV": -0.07, "rev-vdW-DF2_prefactor_over_the_top_at_300_°C_per_s": "4.2e+12", "log10_rate_constant_per_s": {"rev-vdW-DF2": [-6.6, -3.2, -0.8], "r²SCAN+rVV10": [-8.2, -4.5, -1.9], "optB88-vdW": [-5.6, -2.4, -0.1], "RPBE": [-10.6, -6.5, -3.7], "range": [5.0, 4.1, 3.6], "range_without_RPBE": [2.6, 2.1, 1.8]}}}, "in_rev-vdW-DF2": {"apart": {"Si2H6*": "it lies clear of the slab", "Br*": "Br to 1 Nb and 1 Si", "HBr*": "it lies clear of the slab", "SiH3SiH2*": "Si to 2 Nb and 2 Si; H to 1 Nb (×2)"}, "along_the_path": {"before": {"eV_against_the_top_on_the_structures_mesh": -0.88, "parting_Si1–H2_Å": 1.49, "forming_H2–Br9_Å": 2.99, "bonded": "Si to 1 Nb; H to 1 Nb; Br to 1 Nb"}, "top": {"eV_against_the_top_on_the_structures_mesh": 0.0, "parting_Si1–H2_Å": 1.96, "forming_H2–Br9_Å": 1.71, "bonded": "Si to 1 Nb and 1 Si; H to 1 Nb; Br to 1 Nb"}, "after": {"eV_against_the_top_on_the_structures_mesh": -0.33, "parting_Si1–H2_Å": 4.31, "forming_H2–Br9_Å": 1.46, "bonded": "Si to 1 Nb and 1 Si; H to 1 Nb; Br to 1 Nb"}}, "at_the_top": {"bonds_to_the_slab_Å": {"Si1–Si(s)": [2.38], "Si1–Nb(s)": [2.9], "H4–Nb(s)": [1.98], "Br9–Nb(s)": [2.89]}, "own_bonds_Å": {"Si1–H3": 1.51, "Si1–H4": 1.62, "Si1–Si5": 2.38, "Si5–H6": 1.49, "Si5–H7": 1.49, "Si5–H8": 1.49, "H2–Br9": 1.71}, "bader_charge_e": -0.27, "bader_charges_e": {"Si1": 0.97, "H2": 0.05, "H3": -0.59, "H4": -0.59, "Si5": 2.1, "H6": -0.63, "H7": -0.64, "H8": -0.63, "Br9": -0.31}, "work_function_eV": {"the_layer_alone": 4.99, "with_it": 5.05}, "wavenumbers_cm-1": "687i 56 67 72 91 115 146 180 196 243 425 440 479 495 548 663 703 756 817 895 915 1202 1376 2046 2146 2165 2194", "to_the_nearest_spectators_Å": ["H3–Br(l) 2.98", "H4–Br(l) 3.25", "Si5–Br(l) 3.47"], "structure_Å": "Si1 0.00 0.00 1.04; H2 1.91 0.35 1.27; H3 -1.22 0.88 1.13; H4 -0.56 -1.36 0.36; Si5 0.12 -0.75 3.29; H6 -0.41 0.42 4.05; H7 1.50 -1.07 3.75; H8 -0.79 -1.91 3.43; Br9 3.56 0.08 1.63; Nb(s) -0.07 -1.27 -1.56; Si(s) 0.79 1.14 -0.89; Nb(s) 4.47 -0.57 -1.04; Br(l) -4.02 1.13 2.15; Br(l) -2.97 -3.46 0.98; Br(l) 1.79 -3.18 1.47"}}, "notes": ["Si2H6* is bound differently on the clean face (Si to 2 Nb and 1 Si; H to 1 Nb (×2)), so the two faces' values are of unlike states.", "On the clean face, the Si–H distance is already 2.02 Å in the minimum before the saddle, which is past what counts as a bond."], "doubts": ["Some of these results are doubtful; see the notes after them."], "notes_on_the_results": {"doubts": ["Si2H6*, with the layer, moves an atom of the slab by about 1.21 Å, so it doesn't simply lie on the face as that was cut.", "In rev-vdW-DF2 1 of 5 starts of Si2H6* didn't stay as they were. The lowest of those became SiH3SiH2* + H*, 0.86 eV above the given state, which may be short-lived.", "In rev-vdW-DF2 2 of 4 starts of Si2H6* on the clean face didn't stay as they were. The lowest of those became SiH3SiH2* + H*, 0.05 eV above the given state, which may be short-lived.", "On PET-MAD 15 of 40 starts of Si2H6* on the clean face broke up, so it may split as it lands. Its state is only the lowest that stayed whole.", "Br*, with the layer, moves an atom of the slab by about 1.21 Å, so it doesn't simply lie on the face as that was cut.", "HBr*, with the layer, moves an atom of the slab by about 1.21 Å, so it doesn't simply lie on the face as that was cut.", "SiH3SiH2*, with the layer, moves an atom of the slab by about 1.19 Å, so it doesn't simply lie on the face as that was cut.", "In rev-vdW-DF2 1 of 6 starts of SiH3SiH2* didn't stay as they were. The lowest of those became SiH3SiH* + H*, 0.14 eV above the given state, which may be short-lived.", "In rev-vdW-DF2 1 of 6 starts of SiH3SiH2* on the clean face didn't stay as they were. The lowest of those became SiH2SiH2* + H*, 0.20 eV above the given state, which may be short-lived.", "The top, with the layer, moves an atom of the slab by about 1.11 Å, so it doesn't simply lie on the face as that was cut."]}, "run_times": ["a search for a fragment's layers with the learned potential PET-MAD (109 atoms): 3,248 s on 16 vCPUs (AMD EPYC).", "anneals by molecular dynamics, and relaxations with a learned potential, and not DFT (97 atoms): 101 s on one shared H100.", "relaxations with a learned potential, and not DFT (97 atoms): 2 s on one shared H100.", "rev-vdW-DF2 relaxation of a slab in our DFT code, 5 runs (97 atoms): 84 to 143 s each on 16 vCPUs (AMD EPYC).", "rev-vdW-DF2 single point on a slab in our DFT code, with a search for lower electronic states, 3 runs (97 to 106 atoms): 35 to 302 s each on 16 vCPUs (AMD EPYC).", "a search for a fragment's poses with the learned potential PET-MAD (95 atoms): 325 s on 16 vCPUs (AMD EPYC).", "a search for a step's saddles with the learned potential PET-MAD, 2 runs (96 to 106 atoms): 1,950 to 2,300 s each on 16 vCPUs (Intel Xeon).", "a search for a fragment's poses among spectators with the learned potential PET-MAD (105 atoms): 1,519 s on 16 vCPUs (AMD EPYC).", "rev-vdW-DF2 search for a saddle and its ends in our DFT code, with the learned potential PET-MAD choosing the steps (106 atoms): 641 s on 16 vCPUs (AMD EPYC).", "r²SCAN+rVV10 single point on a slab in our DFT code, with a search for lower electronic states, 2 runs (97 to 106 atoms): 182 to 405 s each on 16 vCPUs (AMD EPYC, Intel Xeon).", "optB88-vdW single point on a slab in our DFT code, with a search for lower electronic states, 2 runs (97 to 106 atoms): 45 to 50 s each on 16 vCPUs (AMD EPYC).", "RPBE single point on a slab in our DFT code, with a search for lower electronic states, 2 runs (97 to 106 atoms): 39 to 42 s each on 16 vCPUs (AMD EPYC).", "rev-vdW-DF2 force constants of an adsorbate by finite differences in our DFT code, 2 runs (106 atoms): 329 to 850 s each on 16 vCPUs (AMD EPYC, Intel Xeon)."]}